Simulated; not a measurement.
{"formula": "ZnCoF6", "space_group": "P-31c", "property": "altermagnetism and spin splitting", "method": {"name": "r²SCAN+U (U = 2.3 eV on Co)", "program": "dft", "known_error": "Its classing of a given order agreed with a second analysis for all 137 antiferromagnets in our tests, so it is as sure as the calculated order and structure."}, "notes": ["These values belong to the calculated collinear order, which may well not be the real one, and another order would have others.", "The remaining notes are on the crystal's structure and ground state.", "In our tests on five chlorides and bromides, the gap in r²SCAN with a U was up to 1.5 eV too narrow. We have tested no fluoride, whose gap may be several eV too narrow.", "r²SCAN+U can choose the wrong magnetic order, or give one to a crystal that really has none."], "caution": "Some of these results are doubtful; see the notes after them.", "structure": {"cell": {"a": 4.792, "c": 8.855}, "sites": [["Zn", "2c", "1/3", "2/3", 0.25], ["Co", "2b", 0, 0, 0], ["F", "12i", 0.0105, 0.311, 0.1163]], "relaxed_in": "r²SCAN+U (U = 2.3 eV on Co)", "starting_structure": "a calculated one from the Alexandria database"}, "values": {"is_altermagnet": false, "largest_spin_moment_within_a_sphere_μB": 0.92, "best_other_order_less_best_altermagnet_meV_per_magnetic_atom": -0.4}, "ground_state": {"method": "r²SCAN+U", "program": "dft", "energy_above_hull_meV_per_atom": 9, "magnetic_order": "antiferromagnetic"}, "notes_on_the_results": {"notes": ["In the calculated order, spins are opposed in all of the Co–Co pairs at 4.43 Å and in 2/3 at 4.79 Å. The real crystal's pattern can be another.", "It isn't an altermagnet, since a translation takes one spin's atoms to the other's, which makes the two spins' bands the same at every k-point. Of the orders that were searched, the best altermagnet lies within 0.5 meV per Co of it, which is too close to rank. That compares the best order of each sort on the structure and k-points of the search's rougher runs, and so leaves out what each gains by relaxing.", "The remaining notes are on the crystal's structure and ground state.", "The crystal lies 9 meV per atom above another structure of this formula, one from the Materials Project in space group R-3."]}}